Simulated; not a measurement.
{"formula": "Ir2AuZn8", "space_group": "Cmmm", "property": "electric field gradients and quadrupole couplings", "method": {"name": "r²SCAN", "program": "dft", "known_error": "These runs use's own PAW data, which differ from the ground state's."}, "notes": ["The gradients are for atoms at rest. Vzz is the tensor's principal value of largest size. A coupling is the size of eQVzz/h, for the isotope's tabulated quadrupole moment Q (Stone, IAEA, INDC(NDS)-0833, 2021). A site's number counts its element's sites in the structure's order.", "Spin–orbit coupling is left out, which can move the gradients at and beside Ir and Au. In our tests it moved some heavy elements' by next to nothing, and Bi's in Bi₂Se₃ by over half."], "caution": "Some of these results are doubtful; see the notes after them.", "structure": {"cell": {"a": 7.825, "b": 10.208, "c": 4.174}, "sites": [["Ir", "4i", 0, 0.1256, 0], ["Au", "2c", 0.5, 0, 0.5], ["Zn", "4h", 0.165, 0, 0.5], ["Zn", "4j", 0, 0.2501, 0.5], ["Zn", "8p", 0.1691, 0.3615, 0]], "relaxed_in": "r²SCAN", "starting_structure": "a calculated one from the Alexandria database"}, "values": {"sites": {"Ir": {"Vzz_1e21_V_per_m2": -6.55, "asymmetry": 0.8, "isotope": "191Ir", "quadrupole_coupling_size_MHz": 129, "highest_NQR_line_MHz": 71.2}, "Au": {"Vzz_1e21_V_per_m2": -17.8, "asymmetry": 0.05, "Vzz_axis": "along a (towards a neighbouring Zn)", "isotope": "197Au", "quadrupole_coupling_size_MHz": 236, "highest_NQR_line_MHz": 118}, "Zn1": {"Vzz_1e21_V_per_m2": 5.37, "asymmetry": 0.18, "isotope": "67Zn", "quadrupole_coupling_size_MHz": 15.8, "highest_NQR_line_MHz": 4.72}, "Zn2": {"Vzz_1e21_V_per_m2": 11.0, "asymmetry": 0.66, "isotope": "67Zn", "quadrupole_coupling_size_MHz": 32.6, "highest_NQR_line_MHz": 9.12}, "Zn3": {"Vzz_1e21_V_per_m2": -4.74, "asymmetry": 0.82, "isotope": "67Zn", "quadrupole_coupling_size_MHz": 14.0, "highest_NQR_line_MHz": 3.81}}}, "ground_state": {"method": "r²SCAN", "program": "dft", "energy_above_hull_meV_per_atom": 70, "magnetic_order": "none"}, "notes_on_the_results": {"notes": ["By Löwdin's projections in the DFT code, Au's d orbitals hold 9.76 electrons, and dxy + dx²−y² − (dxz + dyz)/2 − dz² is +0.01, with z along the axis of Vzz. These counts move charge from anions to cations, so they compare only between sites with like neighbours, and to about 0.03 electron. A positive imbalance makes Vzz more positive, but uneven p orbitals, which aren't counted, often outweigh it.", "The gradient at Au is less sure than the known error says. Those of linear gold(I) were 11 to 38% too small, and those of square-planar gold(III) up to 1.9 mm/s off, most of all where the measured one is near zero.", "The gradient at Ir is less sure than the known error says.", "At Ir, Zn1, Zn2 and Zn3, a coarser mesh of k-points may change the gradient by up to a quarter, or by 0.04 × 10²¹ V/m² where it is small.", "Where the asymmetry is near 1, Vzz's sign and axis say little."]}, "run_times": {"this_property": ["r²SCAN single point with electric field gradients (11 atoms, 1,200 k-points): 1.8 min on 4 vCPUs (Intel Xeon).", "r²SCAN single point with electric field gradients on a coarser k-mesh as a check (11 atoms, 540 k-points): 32 s on 4 vCPUs (Intel Xeon).", "r²SCAN single point (11 atoms, 540 k-points): 29 s on 4 vCPUs (AMD EPYC).", "Together these used 11 vCPU-minutes."]}}